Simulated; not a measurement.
{"property": "formation energy and charge levels of a defect in a 2D semiconductor or insulator", "host": "monolayer InSe (GaSe type)", "formula": "InSe", "defect": "N on a site of Se", "symbol": "N_Se", "series": ["Atoms on a site of Se, in monolayer InSe, with what is put in changing", "Monolayers with N on the site of an anion, with the host changing"], "method": "Plane-wave PAW DFT in our DFT code, on a free-standing monolayer that repeats only in its plane, with no symmetry and no vibrations. r²SCAN+rVV10 made 70 rough relaxations in a cell of 36 sites at one k-point, from different sites, remade bonds, random moves and net spins, and from the lowest neutral shapes among 120 relaxations in the learned potential PET-MAD and in another. r²SCAN+rVV10 relaxed the lowest few at each charge in the main cell of 144 sites at Γ, and HSE06, which has no dispersion here, relaxed the lowest few of those, and each charge's shape at the next. r²SCAN+rVV10 also tried HSE06's lowest. rev-vdW-DF2 relaxed only r²SCAN+rVV10's lowest, or failing that HSE06's. Each of these three functionals has its own lattice, which is held. Forces were brought under 0.025 eV/Å. The charges from −2 to +2 were tried. The screened hybrid is a single point on HSE06's structure. It is r²SCAN with a share of exact exchange that follows the sheet's calculated screening, from 14% at short range to 100% at long range. Spin–orbit coupling is only in the values that name it, which are single points with any moment along the normal. Each listed charge's lowest state in the main cell was tested by our DFT code's search for lower electronic states. A charged cell is corrected to a lone defect by our own form of the dielectric-slab correction (after Komsa and others, Phys. Rev. X 4, 031044), with r²SCAN+rVV10's static polarisabilities and the far atoms' potentials.", "lab_check_and_known_error": "This kind missed its lab check for levels, sites and ionisation energies, and passed it for the type of doping. The levels were measured by tunnelling in Mo and W dichalcogenides on substrates, while these sheets are free, and are themselves uncertain by 0.1 to 0.35 eV. With spin–orbit shifts added, HSE06's one-electron levels missed 21 measured depths by 0.30 eV on average (14% of the gap, against a mark of 10%), mostly by being shallower, and ordered 87% of clearly different pairs rightly. Its charge transition levels missed 12 by 0.29 eV (15%), the screened hybrid's by 0.27 (14%), and both ordered only 55% rightly. HSE06 had the measured type of doping in 24 of 26 cases, and the site, shape or spin in 10 of 14, some of them measured on thicker crystals, and two hosts' ionisation energies missed by 3% on average. Before doubtful measurements were set aside those were 25 of 29, 10 of 15 and, for three hosts, 6%. No formation energy was checked against a measurement. In r²SCAN+rVV10, and mostly in Mo and W dichalcogenides, a cell about twice as large moved formation energies and levels by 0.02 eV on average (under 1% of the mean energy or gap), though a shallow carrier's can move by 0.2. In that functional VASP repeated 49 formation energies to 0.02 eV on average (0.7% of their mean size), and 99 levels to under 0.01 eV (0.3% of the gap). In 59 cases from across this kind, a search with three times the starts found an HSE06 state that was over 0.1 eV lower (4% of a typical gap) at 10 of 195 charges, by up to 0.85 eV, though at none in a Mo or W dichalcogenide.", "definitions": "A defect counts as named while its guests stay near their sites and no other atom leaves its own by most of a bond. Other defects of the same atoms, such as swaps, weren't searched in full. Charge transition levels are thermodynamic, between the lowest shapes and spins found at each charge, and include the weakly screened energy of charging a sheet in vacuum. Of the band gaps, only the screened hybrid's and G₀W₀'s have that energy too, so a level just beyond another method's edge (a negative depth) can be inside a free sheet's gap. The screened hybrid's depths can be a few tenths of an eV too large, as its gap is mostly wider than G₀W₀'s and lacks spin–orbit coupling. A substrate or a dielectric would narrow the gap, and make donors and acceptors shallower. A carrier spreads over the cell if its mean weight on the outer half of the atoms is over 60% of that on all. A charge that is only such a carrier isn't counted, and a method that doesn't hold a charge has no value for its levels. A defect that is positive at mid-gap acts as a donor, and one that is negative as an acceptor, while a neutral one may still be a deep trap. There two charges are given where a level lies within 0.1 eV, and a neutral defect's spread carrier counts as given up. The screening length is 2π times the in-plane polarisability. One-electron levels are Kohn–Sham eigenvalues above that method's valence band, aligned by the far atoms with no charge correction. They're among the ten bands on either side of the last filled one, less those that spread over the cell. Without spin or spin–orbit coupling each holds two electrons. HSE06's solid reservoirs have r²SCAN+rVV10's cells, which are scaled to its own minimum unless they hold layers, chains or molecules. In a limit that is rich in one of the host's elements, the monolayer sets the other's, and no further compound is considered. A method in which the monolayer is unstable against its elements has no such limits. Heights count from the bent sheet, and nearest atoms are in Å from the defect's middle, with z along the normal. Moments are Hirshfeld's. A small v is a vacancy.", "notes": ["In HSE06 the level to the charge +2 lies well inside the valence band, and isn't listed.", "At the charge -2, r²SCAN+rVV10 didn't hold a further electron at the defect."], "host_values": {"lattice_constants_Å": {"HSE06": [4.039], "r²SCAN+rVV10": [4.007], "rev-vdW-DF2": [4.049]}, "bonds_in_HSE06_Å": {"In–Se": [2.65], "In–In": [2.8]}, "band_gap_eV": {"HSE06": 2.27, "screened hybrid": 3.18, "r²SCAN+rVV10": 2.07, "rev-vdW-DF2": 1.46, "r²SCAN+rVV10 with spin–orbit coupling": 2.05, "G₀W₀ from r²SCAN, on HSE06's structure": 3.02}, "valence_band_from_the_vacuum_eV": {"HSE06": -6.43, "screened hybrid": -6.95, "r²SCAN+rVV10": -6.27, "rev-vdW-DF2": -6.16, "r²SCAN+rVV10 with spin–orbit coupling": -6.24}, "static_screening_length_in_r²SCAN+rVV10_Å": 40.1, "carriers_trapped_by_the_perfect_sheet": {"about": "In the same cells and methods, the sheet with no defect was searched for a pair of holes or of electrons that traps itself, from joined atoms and broken bonds, and in HSE06 for a single carrier, from a few distortions. A positive depth means that they are lower trapped than in the band, and a negative one that the state is metastable. No barrier to trapping was calculated, and none of this was checked against a measurement.", "states": [{"carriers": "a hole", "structure_in_HSE06": "No bond is made or broken. The largest moment is 0.09 μB, on Se.", "transition": "(+1/0)", "above_the_valence_band_eV": {"HSE06": -0.24, "screened hybrid": 0.2}}, {"carriers": "two holes", "structure_in_HSE06": "One In lies 1.09 Å outwards from a site of In, with 3 Se at 2.52 Å. One In lies 1.09 Å outwards from a site of In, with 3 Se at 2.52 Å. Those two sites are 2.80 Å apart, one above the other.", "transition": "(+2/0)", "above_the_valence_band_eV": {"HSE06": -0.41, "screened hybrid": -0.05, "r²SCAN+rVV10": -0.74}}]}, "formation_energy_eV_per_formula_unit": {"HSE06": -1.29, "r²SCAN+rVV10": -1.2, "rev-vdW-DF2": -0.89}}, "formation_energy_when_neutral_eV": {"from N₂ gas and solid Se (P3_121)": {"HSE06": 3.29, "r²SCAN+rVV10": 2.86, "rev-vdW-DF2": 2.75}, "on the two limits": "They are lower bounds, since a guest's own compounds with the host's elements may form first, which can raise them by several eV.", "In-rich, with N from N₂ gas": {"HSE06": 2.0, "r²SCAN+rVV10": 1.67, "rev-vdW-DF2": 1.86}, "Se-rich, with N from N₂ gas": {"HSE06": 3.29, "r²SCAN+rVV10": 2.86, "rev-vdW-DF2": 2.75}}, "charge_with_the_Fermi_level_at_mid_gap": {"HSE06": "0", "screened hybrid": "0", "r²SCAN+rVV10": "0", "rev-vdW-DF2": "0"}, "charges_stable_within_the_gap": {"HSE06": [1, 0, -1], "screened hybrid": [1, 0, -1]}, "charge_transition_levels": [{"transition": "(+1/0)", "from_the_vacuum_eV": {"HSE06": -6.22, "screened hybrid": -6.47, "r²SCAN+rVV10": -6.5, "rev-vdW-DF2": -6.35, "r²SCAN+rVV10 with spin–orbit coupling": -6.5}, "above_the_valence_band_eV": {"HSE06": 0.21, "screened hybrid": 0.47, "r²SCAN+rVV10": -0.23, "rev-vdW-DF2": -0.19, "r²SCAN+rVV10 with spin–orbit coupling": -0.26}, "below_the_conduction_band_eV": {"HSE06": 2.06, "screened hybrid": 2.7, "r²SCAN+rVV10": 2.3, "rev-vdW-DF2": 1.65, "r²SCAN+rVV10 with spin–orbit coupling": 2.31}}, {"transition": "(0/-1)", "from_the_vacuum_eV": {"HSE06": -5.08, "screened hybrid": -5.11, "r²SCAN+rVV10": -5.1, "rev-vdW-DF2": -5.19, "r²SCAN+rVV10 with spin–orbit coupling": -5.09}, "above_the_valence_band_eV": {"HSE06": 1.35, "screened hybrid": 1.84, "r²SCAN+rVV10": 1.17, "rev-vdW-DF2": 0.97, "r²SCAN+rVV10 with spin–orbit coupling": 1.15}, "below_the_conduction_band_eV": {"HSE06": 0.92, "screened hybrid": 1.34, "r²SCAN+rVV10": 0.9, "rev-vdW-DF2": 0.5, "r²SCAN+rVV10 with spin–orbit coupling": 0.9}}], "agreement_of_the_methods": "HSE06, r²SCAN+rVV10 and rev-vdW-DF2 agree on the sign of the formation energy from the elements, and span 0.54 eV, or 16% of the largest. HSE06, screened hybrid, r²SCAN+rVV10 and rev-vdW-DF2 agree on its charge at mid-gap. From the vacuum, the 4 functionals' (+1/0) levels span 0.28 eV, or 12% of HSE06's gap. From the vacuum, the 4 functionals' (0/-1) levels span 0.11 eV, or 5% of HSE06's gap.", "states": [{"charge": 1, "method": "HSE06", "net_spin_μB": 0, "structure": "One In lies 1.18 Å outwards and 0.06 Å sideways from a site of In, with 3 Se at 2.50 and 2.53 (×2) Å. From it, that site's other neighbours are 1 In at 4.79 Å. One N lies 0.80 Å inwards from a site of Se, with 3 In at 2.00 and 2.12 (×2) Å. Those two sites are 4.67 Å apart.", "Bader_charges_e": ["In +1.09", "N -1.47"], "one_electron_levels_in_the_gap_eV": {"HSE06": ["2.24: empty, 49% on In, 46% on Se, 5% on N"], "r²SCAN+rVV10 with spin–orbit coupling": ["0.05 (×2): filled", "1.64 (×2): empty"]}, "charge_correction_eV": 0.71, "nearest_atoms": ["In 0.00 -1.14 -2.55", "N 0.00 1.14 1.84", "In 0.00 -0.82 2.23", "In -1.79 2.16 1.34", "In 1.79 2.16 1.34", "Se 0.00 1.34 -2.91", "Se 2.16 -2.44 -2.74", "Se -2.16 -2.44 -2.74", "Se -1.96 4.52 2.57", "Se 1.96 4.52 2.57", "Se 3.92 1.15 2.60", "Se -3.92 1.15 2.60", "Se 2.05 -2.33 2.66", "Se -2.05 -2.33 2.65", "In -2.08 2.35 -1.45", "In 2.08 2.35 -1.45", "In 2.00 -4.77 -1.39", "In -2.00 -4.77 -1.39"], "next_states_found": [{"higher_by_eV": {"HSE06": 0.42}, "net_spin_μB": 2, "structure": "One N lies 0.81 Å inwards from a site of Se, with 3 In at 2.15 (×2) and 2.17 Å."}, {"higher_by_eV": {"HSE06": 0.53}, "net_spin_μB": 0, "structure": "One N lies 0.79 Å inwards from a site of Se, with 3 In at 2.12 Å."}]}, {"charge": 0, "method": "HSE06", "net_spin_μB": 1, "structure": "One N lies 0.79 Å inwards from a site of Se, with 3 In at 2.17 Å.", "largest_moments_μB": ["N 0.72"], "Bader_charges_e": ["N -1.17"], "one_electron_levels_in_the_gap_eV": {"HSE06": ["0.03 (×2): down, filled, 64% on Se, 35% on In", "1.50: down, empty, 56% on N, 25% on In, 20% on Se"], "r²SCAN+rVV10 with spin–orbit coupling": ["0.02 (×5): filled", "0.96: empty"]}, "nearest_atoms": ["N 0.00 0.00 1.78", "In 0.00 -2.11 1.30", "In -1.83 1.06 1.30", "In 1.83 1.06 1.30", "Se 3.92 0.00 2.57", "Se -3.92 0.00 2.57", "Se -1.96 3.39 2.57", "Se 1.96 3.39 2.57", "Se 1.96 -3.40 2.57", "Se -1.96 -3.40 2.57", "In 0.00 -2.30 -1.51", "In -1.99 1.15 -1.52", "In 1.99 1.15 -1.52"], "next_states_found": [{"higher_by_eV": {"HSE06": 1.19}, "net_spin_μB": 1, "structure": "One In lies 2.07 Å outwards and 0.06 Å sideways from a site of In, with 3 Se at 2.64 and 2.67 (×2) Å. From it, that site's other neighbours are 1 In at 5.67 Å. One N lies 0.73 Å inwards from a site of Se, with 3 In at 2.00 and 2.12 (×2) Å. Those two sites are 4.67 Å apart."}]}, {"charge": -1, "method": "HSE06", "net_spin_μB": 0, "structure": "One N lies 0.57 Å inwards from a site of Se, with 3 In at 2.10 Å. Around a taken site of Se, In–In has closed from 4.04 to 3.46 Å (×3).", "Bader_charges_e": ["N -1.45"], "one_electron_levels_in_the_gap_eV": {"HSE06": ["0.14 (×2): filled, 60% on Se, 37% on In", "0.67: filled, 36% on N, 35% on Se, 29% on In"], "r²SCAN+rVV10 with spin–orbit coupling": ["0.13 (×4): filled", "0.75 (×2): filled"]}, "charge_correction_eV": 0.68, "nearest_atoms": ["N 0.00 0.00 2.06", "In -1.73 1.00 1.41", "In 1.73 1.00 1.41", "In 0.00 -2.00 1.41", "Se 1.97 -3.41 2.62", "Se 3.93 0.00 2.62", "Se 1.97 3.41 2.62", "Se -3.94 0.00 2.62", "Se -1.97 3.41 2.62", "Se -1.97 -3.41 2.62"]}], "run_times": ["r²SCAN+rVV10 single point in our DFT code (36 atoms): 12 s on 4 vCPUs (AMD EPYC).", "r²SCAN+rVV10 rough relaxations of the search, up to eight in turn, in our DFT code, 18 runs (36 atoms): 30 to 1,829 s each on 4 vCPUs (AMD EPYC, Intel Xeon).", "relaxations with a learned potential, and not DFT (36 atoms): 5 s on one shared H100.", "relaxations with the learned potential PET-MAD, and not DFT (36 atoms): 52 s on 16 vCPUs (AMD EPYC).", "r²SCAN+rVV10 single point in our DFT code, 6 runs (144 atoms): 93 to 780 s each on 16 vCPUs (AMD EPYC, Intel Xeon).", "r²SCAN+rVV10 relaxation in our DFT code, in which at least one calculation stopped for want of memory, 8 runs (144 atoms): 180 to 663 s each on 16 vCPUs (AMD EPYC, Intel Xeon).", "r²SCAN+rVV10 relaxation in our DFT code, 6 runs (144 atoms): 161 to 378 s each on 60 vCPUs (AMD EPYC).", "r²SCAN+rVV10 relaxation in our DFT code (144 atoms): 18 s on one H200.", "r²SCAN+rVV10 relaxation in our DFT code, 3 runs (144 atoms): 201 to 266 s each on 16 vCPUs (AMD EPYC).", "HSE06 single point in our DFT code (144 atoms): 19 s on one H100.", "HSE06 relaxation in our DFT code (144 atoms): 4,822 s on 16 vCPUs (Intel Xeon).", "HSE06 relaxation in our DFT code, 5 runs (144 atoms): 22 to 74 s each on one H100.", "HSE06 relaxation in our DFT code, 6 runs (144 atoms): 19 to 59 s each on one H200.", "HSE06 search for a lower electronic state in our DFT code, 4 runs (144 atoms): 75 to 88 s each on one H100.", "r²SCAN+rVV10 relaxation in our DFT code (144 atoms): 21 s on one H100.", "r²SCAN+rVV10 search for a lower electronic state in our DFT code, 3 runs (144 atoms): 753 to 1,392 s each on 16 vCPUs (AMD EPYC, Intel Xeon).", "screened hybrid single point in our DFT code (144 atoms): 60 s on one H200.", "screened hybrid single point with a search for a lower electronic state in our DFT code, 4 runs (144 atoms): 91 to 226 s each on one H100.", "rev-vdW-DF2 single point in our DFT code (144 atoms): 96 s on 16 vCPUs (AMD EPYC).", "rev-vdW-DF2 relaxation with a search for a lower electronic state in our DFT code, 4 runs (144 atoms): 173 to 1,139 s each on 16 vCPUs (AMD EPYC, Intel Xeon).", "r²SCAN+rVV10 spin–orbit single point in our DFT code (144 atoms): 19 s on one H200.", "r²SCAN+rVV10 spin–orbit single point with a search for a lower electronic state in our DFT code, 2 runs (144 atoms): 62 to 70 s each on one H100.", "HSE06 search for a lower electronic state in our DFT code (144 atoms): 78 s on one H200.", "r²SCAN+rVV10 search for a lower electronic state in our DFT code, in which at least one calculation stopped for want of memory, 3 runs (144 atoms): 199 to 434 s each on 16 vCPUs (AMD EPYC).", "r²SCAN+rVV10 search for a lower electronic state in our DFT code (144 atoms): 16 s on one H100.", "r²SCAN+rVV10 search for a lower electronic state in our DFT code, 2 runs (144 atoms): 202 to 370 s each on 60 vCPUs (AMD EPYC, Intel Xeon).", "screened hybrid single point with a search for a lower electronic state in our DFT code, in which at least one calculation stopped for want of memory (144 atoms): 727 s on 16 vCPUs (AMD EPYC).", "r²SCAN+rVV10 spin–orbit single point with a search for a lower electronic state in our DFT code (144 atoms): 322 s on 32 vCPUs (AMD EPYC).", "r²SCAN+rVV10 spin–orbit single point with a search for a lower electronic state in our DFT code (144 atoms): 20 s on one H200."]}